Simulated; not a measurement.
{"formula": "Hf6RhGa2", "space_group": "P-62m", "property": "relaxed structure and formation energy", "method": {"name": "r²SCAN", "program": "dft", "known_error": "On alloys and other crystals with few anions or none in our tests, it missed measured formation enthalpies by 0.05 eV per atom and volumes by 1.5% on average. Its competing phases and elements may have used any of our builds. Put on one zero, their energies agreed within 0.13 meV per atom in nine of ten, but about one magnetic run in fifty ended in another state."}, "notes": ["A learned potential took the relaxation's first steps, and DFT finished it. No distortion of lower symmetry was looked for, except any that an order of spins or orbitals brings, so the crystal may be unstable against one.", "The values with spin–orbit coupling rest on a further run, with no atom moved. All the others leave it out.", "The hull is built from a list of measured and predicted phases of these elements, in the same method. Most of those were relaxed by a learned potential and then loosely by DFT, which in a few left the potential's cell as it was.", "In our tests the cohesive energies of 22 transition metals missed by 0.4 eV per atom on average, and a compound carries its elements' errors in proportion.", "The states at the Fermi level are averaged over about 0.1 eV.", "A label such as Hf1 counts that element's sites, in the structure's order.", "The formation energy is relative to hcp Hf, fcc Rh and α-Ga.", "Our list of phases has no other structure of this formula, so none was compared."], "structure": {"cell": {"a": 7.825, "c": 3.332}, "sites": [["Hf", "3f", 0.4016, 0, 0], ["Hf", "3g", 0.7385, 0, 0.5], ["Rh", "1a", 0, 0, 0], ["Ga", "2d", "1/3", "2/3", 0.5]], "relaxed_in": "r²SCAN", "before_relaxation": {"source": "a calculated one from the Alexandria database", "space_group": "P-62m", "cell": {"a": 7.882, "c": 3.319}, "sites": [["Hf", "3f", 0.4008, 0, 0], ["Hf", "3g", 0.7369, 0, 0.5], ["Rh", "1a", 0, 0, 0], ["Ga", "2d", "1/3", "2/3", 0.5]]}}, "values": {"formation_energy_eV_per_atom": -0.501, "energy_above_hull_meV_per_atom": 23, "cohesive_energy_eV_per_atom": 5.98, "band_gap_eV": 0.0, "states_at_fermi_level_per_eV_per_atom": 0.97, "unenhanced_sommerfeld_coefficient_mJ_per_K2_per_mol_of_atoms": 2.29, "density_g_per_cm3": 12.34, "volume_Å3_per_atom": 19.63, "magnetic_order": "none", "formation_energy_with_spin_orbit_eV_per_atom": -0.504, "band_gap_with_spin_orbit_eV": 0.0, "states_at_fermi_level_with_spin_orbit_per_eV_per_atom": 0.97, "dimensions_of_bonding": 3, "is_polar": false, "nearest_neighbours_Å": {"Hf–Rh": 2.64, "Hf–Ga": 2.91}, "neighbours": {"Hf1": "4 Ga at 2.91 Å, 8 Hf (2 at 3.12, 4 at 3.23 and 2 at 3.33 Å) and 1 Rh at 3.14 Å", "Hf2": "2 Rh at 2.64 Å (78° apart), 2 Ga at 2.93 Å and 10 Hf at 3.12 to 3.54 Å", "Rh": "9 Hf (6 at 2.64 and 3 at 3.14 Å)", "Ga": "9 Hf (6 at 2.91 and 3 at 2.93 Å) and 2 Ga at 3.33 Å"}, "shortest_distances_of_other_pairs_Å": {"Rh–Rh": 3.33}, "lowest_mixture_of_other_formulas": [{"formula": "Hf2Ga", "space_group": "I4/mcm", "share_of_atoms": 0.667, "formation_energy_eV_per_atom": -0.466, "structure_is_from": "the Materials Project"}, {"formula": "Hf2Rh", "space_group": "Fd-3m", "share_of_atoms": 0.333, "formation_energy_eV_per_atom": -0.639, "structure_is_from": "the Materials Project"}], "energy_above_that_mixture_meV_per_atom": 23}, "notes_on_the_results": {"notes": ["The relaxed crystal is itself among the listed phases, one built by analogy with a form of Hf₆CoGa₂.", "No lower state came from starting with parallel or opposed spins."]}, "run_times": {"relaxation_and_ground_state": ["The learned potential PET-MAD, first guess at the structure, which DFT may not use (9 atoms): 13 s on 4 vCPUs (AMD EPYC).", "r²SCAN single point, 16 runs (9 atoms): from 15 s (396 k-points, light settings) to 76 s (275 k-points, spin-polarised, light settings) on 4 vCPUs, summing to 10 min.", "r²SCAN single point, 3 runs (18 atoms, spin-polarised, light settings): from 17 s (150 k-points) to 67 s (198 k-points) on 16 vCPUs (AMD EPYC), summing to 1.9 min.", "r²SCAN relaxation (9 atoms, 275 k-points, 5 steps): 33 s on 4 vCPUs (AMD EPYC).", "r²SCAN relaxation (9 atoms, 735 k-points, 4 steps): 18 s on 16 vCPUs (AMD EPYC).", "r²SCAN single point with band energies (9 atoms, 300 k-points, bands at 144 k-points): 14 s on 16 vCPUs (AMD EPYC).", "r²SCAN single point with density of states (9 atoms, 144 k-points, 1,152-point k-mesh for the density of states): 33 s on 4 vCPUs (Intel Xeon).", "r²SCAN+SOC single point with density of states (9 atoms, 144 k-points, 1,152-point k-mesh for the density of states): 78 s on 16 vCPUs (Intel Xeon).", "Together these used 1.8 vCPU-hours."]}}